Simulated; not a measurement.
{"formula": "SrCaCuAl", "space_group": "R3m", "property": "relaxed structure and formation energy", "method": {"name": "r²SCAN+rVV10", "program": "dft", "known_error": "On layered crystals in our tests, it missed measured formation enthalpies by 0.08 eV per atom and volumes by 1.9% on average. Its competing phases and elements may have used any of our builds. Put on one zero, their energies agreed within 0.13 meV per atom in nine of ten, but about one magnetic run in fifty ended in another state."}, "notes": ["A learned potential took the relaxation's first steps, and DFT finished it. No distortion of lower symmetry was looked for, except any that an order of spins or orbitals brings, so the crystal may be unstable against one.", "The hull is built from a list of measured and predicted phases of these elements, in the same method. Most of those were relaxed by a learned potential and then loosely by DFT, which in a few left the potential's cell as it was.", "In our tests the cohesive energies of 22 transition metals missed by 0.4 eV per atom on average, and a compound carries its elements' errors in proportion.", "The states at the Fermi level are averaged over about 0.1 eV.", "Our list of phases has no other structure of this formula, so none was compared."], "caution": "Some of these results are doubtful; see the notes after them.", "structure": {"cell": {"a": 4.339, "c": 22.881}, "sites": [["Sr", "3a", 0, 0, 0], ["Ca", "3a", 0, 0, 0.1757], ["Cu", "3a", 0, 0, 0.4276], ["Al", "3a", 0, 0, 0.7606]], "relaxed_in": "r²SCAN+rVV10", "before_relaxation": {"source": "a calculated one from the Alexandria database", "space_group": "R3m", "cell": {"a": 4.353, "c": 23.043}, "sites": [["Sr", "3a", 0, 0, 0], ["Ca", "3a", 0, 0, 0.1773], ["Cu", "3a", 0, 0, 0.4286], ["Al", "3a", 0, 0, 0.7613]]}}, "values": {"formation_energy_eV_per_atom": -0.131, "energy_above_hull_meV_per_atom": 80, "cohesive_energy_eV_per_atom": 3.14, "band_gap_eV": 0.0, "states_at_fermi_level_per_eV_per_atom": 0.74, "unenhanced_sommerfeld_coefficient_mJ_per_K2_per_mol_of_atoms": 1.74, "density_g_per_cm3": 2.91, "volume_Å3_per_atom": 31.09, "magnetic_order": "ferromagnetic", "kind_of_order_is_decided_in_this_method": false, "net_moment_μB_per_formula_unit": 0.27, "dimensions_of_bonding": 2, "is_polar": true, "nearest_neighbours_Å": {"Cu–Al": 2.51, "Ca–Cu": 3.12, "Sr–Al": 3.3}, "neighbours": {"Sr": "3 Al at 3.30 Å and 3 Cu at 3.31 Å", "Ca": "3 Cu at 3.12 Å and 3 Al at 3.13 Å", "Cu": "3 Al at 2.51 Å, 3 Ca at 3.12 Å and 3 Sr at 3.31 Å", "Al": "3 Cu at 2.51 Å, 3 Ca at 3.13 Å and 3 Sr at 3.30 Å"}, "lowest_mixture_of_other_formulas": [{"formula": "Ca3Cu4Al2", "space_group": "C2/m", "share_of_atoms": 0.4, "formation_energy_eV_per_atom": -0.243, "structure_is_from": "Alexandria"}, {"formula": "CaCuAl2", "space_group": "Cmcm", "share_of_atoms": 0.289, "formation_energy_eV_per_atom": -0.355, "structure_is_by_analogy": true}, {"formula": "Sr", "share_of_atoms": 0.25}, {"formula": "Ca8Al3", "space_group": "P-1", "share_of_atoms": 0.061, "formation_energy_eV_per_atom": -0.186, "structure_is_from": "the Materials Project"}], "energy_above_that_mixture_meV_per_atom": 80}, "notes_on_the_results": {"notes": ["The strongest bonds, judged by their lengths, form layers, and the shortest contact between those is Sr–Ca at 4.39 Å.", "The formation energy is relative to fcc Sr (ferromagnetic in r²SCAN+rVV10, unlike the real metal; the moments lower that metal by about 8 meV per Sr atom), fcc Ca, fcc Cu and fcc Al.", "The magnetic order is undecided, since no order with opposed spins was tried. DFT often gives a metal weak moments that the real one lacks, so this one's may not be real."]}, "run_times": {"relaxation_and_ground_state": ["The learned potential PET-MAD, first guess at the structure, which DFT may not use (4 atoms): 10 s on 4 vCPUs (Intel Xeon).", "r²SCAN+rVV10 single point, 4 runs (4 atoms): from 11 s (256 k-points, light settings) to 24 s (256 k-points, spin-polarised, light settings) on 4 vCPUs (Intel Xeon), summing to 66 s.", "r²SCAN+rVV10 relaxation, 2 runs (4 atoms, spin-polarised): 18 s (338 k-points, 6 steps) and 1.9 min (2,025 k-points, 5 steps) on 16 vCPUs.", "r²SCAN+rVV10 single point with band energies (4 atoms, 2,025 k-points, bands at 180 k-points, spin-polarised): 73 s on 16 vCPUs (Intel Xeon).", "Together these used 59 vCPU-minutes."]}}